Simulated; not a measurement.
{"step": "IrCl(CO)3* → IrCl(CO)2* + CO*", "covered_by": "Cl*, 7 in the cell, or 6.8 a nm²", "face": "Ir(111)", "about": "Part of a network of reactions for the thermal atomic layer deposition of Ir on itself. The slab was cut from the crystal at rev-vdW-DF2's lattice (a = 3.859 Å), and is 11.1 Å thick, with its lowest 67% of atoms held. In rev-vdW-DF2's tests of this slab with Cl, CO and an adatom, a finer k-mesh than the energies' moved an energy of adsorption by up to 0.02 eV (1.0%), a wider cell (where the site was the same) by 0.05 eV (2.3%), and more held layers by 0.06 eV (2.9%), where the percentages are of those energies' mean size.", "method": "Plane-wave PAW DFT in our DFT code. rev-vdW-DF2 made the structures and vibrations, from starts that learned potentials proposed, and r²SCAN+rVV10, optB88-vdW and RPBE are single points on those structures. optB88-vdW is close kin to rev-vdW-DF2, so their agreement shows little. RPBE has no dispersion, so it binds large fragments too weakly, to the slab and to each other. A star marks what is adsorbed. Energies are electronic, with no zero-point energy unless they say so. PET-MAD ran with D3 dispersion. The slab is Ir96, with its lowest 64 atoms held, in a cell of 1.03 nm² by 30 Å, with a dipole correction. Its k-mesh is 2×2 shifted for structures and 3×3 shifted for energies, which are extrapolated from a Gaussian smearing of 0.2 eV. Each energy had a search for lower electronic states. rev-vdW-DF2's also tested for a magnet, and the other methods have spin only where it found one. In a bond or a structure the slab's atoms are marked (s) and the layer's (l), and z is from the slab's highest atom under the layer alone. Atoms count as bonded within 1.22 times the sum of their covalent radii plus 0.1 Å, and hollows of different stacking aren't told apart. Wavenumbers are with the slab held still, so by the reduced mass the stretch of a bond to one of its atoms is too low, by up to about half where that atom is much the lighter. The layer is held still too, so the stretch of a heavy atom's bond to one of its light atoms can be several times too low. The layer's copies are spectators, and whatever the equation names is added to them. Every structure has that same count, which stay whole on the slab but are arranged anew, and its energy is taken against the layer alone, as its own search arranged it, which needn't be the lowest way. What is added can squeeze the spectators into the rest of a small cell, which can cost more than on a wide face at this coverage. Only a metal atom that is added, bare or in a complex, may bond to spectators, and not if one of its ligands is their like. Any other bond to one counts as another species, and so as another step. Whether such a layer would form, or last at a process's temperature, isn't tested here. Each reactant and product is at its lowest found, in a cell of its own with the whole layer. But IrCl(CO)3* was sought by landing the free molecule, so a lower form may lie behind a barrier. A path may pass through such a form, and the values still count from the given one.", "the_layer_alone_in_rev-vdW-DF2": {"copies_by_their_bonds": {"Cl to 2 Ir": 4, "Cl to 3 Ir": 2, "Cl to 1 Ir": 1}}, "search": "The learned potential PET-MAD began 18 scans and 40 guesses with the bonds half made, tried tops in 80 further arrangements of the spectators, and refined the lowest. DFT tried 3 of its lowest paths, and a lower one may exist. Moves between sites, of the spectators too, are taken to be faster than the step.", "known_errors": ["Against 15 barriers of small molecules on Ru, Rh, Ir and NiAl, derived from measurements (three are those of functionals that match molecular beams, one of them RPBE), the mean absolute error was 0.41 eV (46% of the mean size) in rev-vdW-DF2, 0.50 (55%) in r²SCAN+rVV10, 0.35 (39%) in optB88-vdW and 0.16 (18%) in RPBE. On average rev-vdW-DF2 put the 7 from the gas 0.56 eV (77%) too low, the 5 splittings on the surface 0.29 eV (31%) too low and the 3 recombinations 0.28 eV (22%) too high. In rev-vdW-DF2, 29 differences between them of over 0.2 eV (0.87 on average) were 58% off, and 86% had the right sign. So rev-vdW-DF2 missed our pass mark (0.2 eV and 25%, with differences under 50% off and 85% right in sign). RPBE met it. Trends between faces are barely tested. No measured case had a halogen, a precursor or a large ligand, or was on Mo or a silicide.", "In all 26 whole reactions that were checked against tabulated enthalpies (of metal halides, carbonyls and RuO₄), all four methods put the way from the gaseous precursor to the film too far uphill, by a mean 1.6 to 1.9 eV a molecule (47% to 57% of the mean size). Their spread doesn't show this error, and how it's shared among the steps is unknown.", "That check is of clean faces. Among spectators only two values were checked, water's binding among O on Ru and CO's barrier to burning among O on Rh (with 0.44 of a layer, against the measured 0.5), and the mean absolute error was 0.18 eV (20% of the mean size) in rev-vdW-DF2, 0.33 (37%) in r²SCAN+rVV10, 0.18 (21%) in optB88-vdW and 0.27 (30%) in RPBE. These are too few for a pass.", "A lower arrangement may exist. A fragment that is no step's reactant has seldom had such a start.", "Of 161 random states and tops on covered faces, a search twice as long from another seed found one lower by over 0.1 eV for 29 (18%), by 1.12 eV at most, and only a higher one for 25. It found one for 1 of the 2 that had none.", "In 14 random cases with no spin in the narrower cells, VASP's r²SCAN+rVV10 gave the saddles' heights over their two ends within 0.008 eV of this program's on average (1.0% of their mean size), and 0.04 eV at worst."], "outcome": "The top is a saddle that was converged on DFT's forces, with a negative curvature along its mode. DFT relaxations from its two sides gave the structures before and after it. Those could stop at 0.05 eV/Å, so either may be a shelf and no true minimum.", "top_above_the_reactants_eV": {"covered": {"rev-vdW-DF2": 0.45, "r²SCAN+rVV10": 0.48, "optB88-vdW": 0.42, "RPBE": 0.47, "range": "0.06 eV, 13% of their mean size (0.06 eV without RPBE)"}, "clean": {"rev-vdW-DF2": 0.02, "r²SCAN+rVV10": 0.02, "optB88-vdW": 0.03, "RPBE": 0.02}}, "top_above_the_free_molecule_eV": {"covered": {"rev-vdW-DF2": -1.28, "r²SCAN+rVV10": -1.56, "optB88-vdW": -1.3, "RPBE": 1.15, "range": "2.71 eV, 205% of their mean size (0.28 eV without RPBE)", "signs": "differ, but only by RPBE's"}, "clean": {"rev-vdW-DF2": -3.31, "r²SCAN+rVV10": -3.93, "optB88-vdW": -3.21, "RPBE": -1.54}}, "rise_of_the_top_from_the_clean_face_eV": {"rev-vdW-DF2": 2.03, "r²SCAN+rVV10": 2.37, "optB88-vdW": 1.91, "RPBE": 2.69, "range": "0.78 eV, 35% of their mean size (0.46 eV without RPBE)", "signs": "agree"}, "entrance": "PET-MAD pressed the molecule through the layer onto the slab and lifted it off in several ways, and DFT relaxed only the highest point of the lowest one or two, with the height of its centre held and springs that keep its bonds from stretching far, which can raise it. A point whose layer then moved by over 0.8 Å is passed over, so the easiest way in may be lower. It lay 4.2 Å from the slab, and at -0.40 eV against the free molecule in rev-vdW-DF2. So no clear barrier over the gas was seen, but the potential may hide one further in.", "rates": {"about": "By transition-state theory, at kT/h over the highest in free energy of the top and the two sides, with no tunnelling, diffusion or count of equivalent paths. Where two fragments meet, a constant is per site, and is to be multiplied by both coverages. The adsorbate's atoms vibrate harmonically on a rigid slab, with imaginary modes and those under 50 cm⁻¹ raised to that, which understates the entropy of what is loosely bound. They leave out the layer's own vibrations and the entropy of its arrangements. The products apart have no energy here, so no rise to them is counted.", "°C": [200, 300, 400], "forward": {"rev-vdW-DF2_zero_point_change_to_the_top_eV": -0.01, "rev-vdW-DF2_prefactor_over_the_top_at_300_°C_per_s": "3.0e+12", "log10_rate_constant_per_s": {"rev-vdW-DF2": [7.8, 8.6, 9.2], "r²SCAN+rVV10": [7.5, 8.4, 9.0], "optB88-vdW": [8.1, 8.8, 9.4], "RPBE": [7.5, 8.4, 9.0], "range": [0.6, 0.4, 0.4], "range_without_RPBE": [0.6, 0.4, 0.4]}}, "from_the_gas": {"about": "Of an ideal gas that is trapped at every collision, and then either leaves or takes this step, on 15 sites a nm². It assumes a free way to where the path begins, which may be a ready hole in the layer, so the real chance may be orders of magnitude lower.", "collisions_per_site_and_s_at_10_Pa": [4600.0, 4200.0, 3800.0], "log10_chance_per_collision_if_the_way_in_is_free": {"rev-vdW-DF2": [0.0, 0.0, 0.0], "r²SCAN+rVV10": [0.0, 0.0, 0.0], "optB88-vdW": [0.0, 0.0, 0.0], "RPBE": [-19.5, -17.2, -15.6], "range": [19.5, 17.2, 15.6], "range_without_RPBE": [0.0, 0.0, 0.0]}}}, "in_rev-vdW-DF2": {"apart": {"IrCl(CO)3*": "Ir to 3 Ir; C to 1 Ir; Cl to 1 Ir"}, "along_the_path": {"before": {"eV_against_the_top_on_the_structures_mesh": -0.35, "parting_Ir1–C2_Å": 2.1, "bonded": "Ir to 3 Ir; C to 1 Ir; Cl to 1 Ir"}, "top": {"eV_against_the_top_on_the_structures_mesh": 0.0, "parting_Ir1–C2_Å": 2.97, "bonded": "Ir to 3 Ir; C to 2 Ir; Cl to 1 Ir"}, "after": {"eV_against_the_top_on_the_structures_mesh": -0.05, "parting_Ir1–C2_Å": 3.15, "bonded": "Ir to 3 Ir; C to 2 Ir; Cl to 1 Ir"}}, "at_the_top": {"bonds_to_the_slab_Å": {"Ir1–Ir(s)": [2.63, 2.64, 2.74], "C2–Ir(s)": [1.9, 2.41], "Cl8–Ir(s)": [2.4]}, "own_bonds_Å": {"C2–O3": 1.17, "Ir1–C4": 1.91, "C4–O5": 1.15, "Ir1–C6": 1.9, "C6–O7": 1.15, "Ir1–Cl8": 2.38}, "bader_charge_e": -0.03, "bader_charges_e": {"Ir1": 0.57, "C2": 0.89, "O3": -1.08, "C4": 1.02, "O5": -1.08, "C6": 1.01, "O7": -1.08, "Cl8": -0.27}, "work_function_eV": {"the_layer_alone": 5.58, "with_it": 5.95}, "wavenumbers_cm-1": "132i 58 77 91 95 107 127 136 138 165 220 282 294 388 394 425 448 463 465 493 514 1890 1997 2045", "to_the_nearest_spectators_Å": ["C4–Cl(l) 2.75", "Cl8–Cl(l) 2.85", "C2–Cl(l) 2.89"], "structure_Å": "Ir1 0.00 0.00 2.12; C2 -2.86 0.73 1.75; O3 -3.23 0.53 2.84; C4 0.48 1.15 3.57; O5 0.82 1.64 4.55; C6 -0.96 -1.06 3.37; O7 -1.51 -1.68 4.17; Cl8 2.04 -1.22 2.33; Ir(s) -0.39 -1.33 -0.12; Ir(s) -1.73 0.98 0.24; Ir(s) 0.96 1.00 -0.11; Ir(s) -4.46 1.01 -0.02; Ir(s) 2.31 -1.34 -0.06; Cl(l) -0.27 3.46 2.29; Cl(l) 3.87 -3.41 2.26; Cl(l) -3.56 3.48 2.26"}}, "notes": ["In RPBE the reactant lies above the free molecule at this structure, so barriers and rates from that state mean little there."], "doubts": ["Some of these results are doubtful; see the notes after them."], "notes_on_the_results": {"doubts": ["On PET-MAD 22 of 64 starts of IrCl(CO)3* on the clean face broke up, so it may split as it lands. Its state is only the lowest that stayed whole."]}, "run_times": ["a search for a fragment's layers with the learned potential PET-MAD (112 atoms): 2,053 s on 16 vCPUs (AMD EPYC).", "anneals by molecular dynamics, and relaxations with a learned potential, and not DFT (103 atoms): 109 s on one shared H100.", "relaxations with a learned potential, and not DFT (103 atoms): 1 s on one shared H100.", "rev-vdW-DF2 relaxation of a slab in our DFT code, 5 runs (103 atoms): 81 to 339 s each on 16 vCPUs (AMD EPYC, Intel Xeon).", "rev-vdW-DF2 single point on a slab in our DFT code, with a search for lower electronic states, 4 runs (103 to 111 atoms): 47 to 955 s each on 16 vCPUs (AMD EPYC, Intel Xeon).", "a search for a fragment's poses with the learned potential PET-MAD (104 atoms): 757 s on 16 vCPUs (AMD EPYC).", "a search for a step's saddles with the learned potential PET-MAD, 2 runs (104 to 111 atoms): 642 to 2,612 s each on 16 vCPUs (AMD EPYC).", "a search for a fragment's poses among spectators with the learned potential PET-MAD (111 atoms): 1,052 s on 16 vCPUs (Intel Xeon).", "rev-vdW-DF2 search for a saddle and its ends in our DFT code, with the learned potential PET-MAD choosing the steps (111 atoms): 2,276 s on 16 vCPUs (Intel Xeon).", "r²SCAN+rVV10 single point on a slab in our DFT code, with a search for lower electronic states, 2 runs (103 to 111 atoms): 290 to 981 s each on 16 vCPUs (AMD EPYC, Intel Xeon).", "optB88-vdW single point on a slab in our DFT code, with a search for lower electronic states, 2 runs (103 to 111 atoms): 98 to 393 s each on 16 vCPUs (AMD EPYC, Intel Xeon).", "RPBE single point on a slab in our DFT code, with a search for lower electronic states, 2 runs (103 to 111 atoms): 77 to 185 s each on 16 vCPUs (Intel Xeon).", "rev-vdW-DF2 force constants of an adsorbate by finite differences in our DFT code, 2 runs (111 atoms): 765 to 1,526 s each on 16 vCPUs (AMD EPYC, Intel Xeon)."]}